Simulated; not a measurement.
{"film": "amorphous In₂O₃", "defect": "one added H", "method": "Plane-wave PAW DFT in VASP 6.6.1, with the potentials In_d, Ga_d_GW, Zn, O and H, at 450 eV, in a periodic amorphous cell of about 72 metal atoms, made self-consistent at the one k-point (¼, ¼, ¼). Each run begins with a rough one in PBEsol, which in a charged cell gives a BRMIX warning, as it starts from neutral atoms. Every run is a single point at a structure that r²SCAN relaxed in our DFT code, in a cell that a learned potential had quenched. A defect's structure is a minimum from a search about one site. It needn't be the lowest there, nor its charge the stable one. The cell has one defect for about 100 O, and a uniform background cancels any charge. Its O are matched to the perfect film's by the least movement, which also names any vacant site, and a distance from the defect is from the nearest of that site and its H. The O K edge is the absorption of X-rays by one O's 1s electron, in the dipole approximation, as the mean of three polarisations. The cell is made self-consistent, without spin, with a whole 1s electron or half of one taken from that O and from the cell, in the meta-GGA r²SCAN or LAK. With that density held, the empty levels are found at four special k-points. A line's energy is its level, plus the cost in total energy of the whole hole in the same functional, plus one constant for each method, which puts crystalline ZnO's highest peak at 537.6 eV, the median of seven published spectra, which span 1.1 eV. Lines are Gaussians, 1 eV wide at half height, and there are no vibrations or excitations of a second electron. Everything is for 528 to 548 eV. The edge is where the cross-section first reaches 0.25 Mb, the mean energy is weighted by it, and a peak is a maximum that stands out by 3% of the highest. An initial-state shift is the depth of r²SCAN's 1s level with no hole, less the mean in the perfect cell. For that, the levels of the half of the atoms that lie furthest from the defect are aligned with the perfect cell's. The O is the hydroxyl's, or at a vacancy the one within 4 Å whose level the vacancy changes most, up or down. It's compared with the O at the same site of the perfect film. A film's spectrum would be the mean over all its O. The initial-state shifts aren't corrected for the charged defect's periodic images or background. In, Ga and Zn count as bonded to O within 2.65, 2.35 and 2.5 Å, and to H within 2.45, 2.2 and 2.25, and H to O within 1.3.", "film's_making": "The film is modelled by 7 cubic, periodic and stoichiometric cells of 180 atoms, with no surface and no hydrogen of their own. A learned potential cooled each from a melt, at 30 K/ps from 1,900 to 700 K, at no pressure. Most compositions were cooled more slowly, but those like this one then tend to crystallise. 5 more of this film's cells were dropped for beginning to crystallise. r²SCAN relaxed the cells to zero pressure, though a cube keeps a shear stress of about 1 GPa, and aged them: it put a vacancy (neutral, and +2) or a proton at each O, or a hydride beside each metal atom, relaxed, undid that and relaxed again, and kept any form that was over 0.04 eV lower with no O–O or metal–metal bond. A wider search can still find lower ones. A sputtered or ALD film isn't made so, and its structure may differ.", "known_errors": "At three sites in r²SCAN with a whole hole, a 3×3×3 mesh in place of the four k-points changed the cross-section by 1% on average, and moved the edge and peaks by at most 0.1 eV, though a faint peak can come or go. No larger cell was tried, and no second code has repeated a spectrum.", "lab_check": "Six measured peaks of crystalline β-Ga₂O₃, In₂O₃ and Mg(OH)₂ were compared with our nearest ones. On the scale that we had fixed beforehand, from the highest peaks of ZnO and MgO, r²SCAN's with a whole hole were 1.0 eV off on average, or 30% of the peaks' spacing, which misses our bar of 15%. That matched different peaks of MgO, so after seeing the spectra we set the scale here on ZnO alone. On it the miss is 0.5 eV (15%) with a whole hole in either functional, which is no fresh test. Half a hole does as well on the oxides, but gives no separate first peak in the hydroxide. The heights weren't checked, and we found no measured spectrum of a film like these or of a defect.", "series": "O K edges: added H atoms in amorphous In₂O₃", "cell": {"name": "cell 2, site 161", "atoms_with_no_defect": "In72 O108", "side_Å": 13.55, "film's_density_g/cm³": 6.77}, "charge": "+1", "hydrogen_is": "a hydroxyl", "atoms_within_4_Å_of_the_defect_or_described_below,_by_their_numbers_in_this_cell,_xyz_in_Å": "H 180: 0.00 0.00 0.00; O 121: 0.56 0.02 0.80; O 129: -1.27 0.51 -1.75; In 47: -1.17 -0.44 2.29; In 10: 1.67 -1.94 1.09; O 89: -2.62 -0.55 0.83; O 138: 1.76 0.32 -2.25; In 5: 2.71 0.99 -0.40; O 161: 0.78 -2.83 -0.67; O 135: -0.45 -2.49 1.91; In 6: -2.98 1.02 -0.48; In 43: 1.62 -1.78 -2.25; In 27: 0.17 1.62 -2.89; O 93: -1.97 2.69 0.33; O 105: 1.50 2.99 -0.42; O 172: 3.20 -1.14 -0.24; In 64: -1.99 -1.11 -2.79; O 165: 3.09 1.56 1.52; In 62: -1.10 -3.63 0.05; O 106: -2.28 -2.66 -1.47; O 140: -1.48 1.56 3.25; In 60: -0.46 3.84 -0.61; In 54: 1.75 3.12 1.74", "O": "atom 121", "is": "a hydroxyl's O", "neighbours_(and_how_many_O_each_metal_has)": "In at 2.27 Å (6 O), In at 2.33 Å (6 O); H at 0.978 Å", "from_the_defect_Å": 0.98, "in_the_perfect_film": "In at 2.10 Å (5 O), In at 2.15 Å (6 O), In at 2.26 Å (6 O)", "moved_from_there_Å": 0.35, "initial-state_shift_in_r²SCAN_eV": 0.83, "of_which_the_change_from_the_perfect_film_eV": 1.28, "absorption_in_the_perfect_film": {"cross-section_in_Mb_at_every_0.5_eV_from_528_eV": {"r²SCAN, whole hole": "0.00 0.00 0.00 0.02 0.07 0.17 0.34 0.56 0.71 0.84 0.89 0.78 0.65 0.59 0.57 0.60 0.66 0.72 0.77 0.78 0.75 0.68 0.59 0.48 0.37 0.31 0.31 0.32 0.30 0.28 0.30 0.32 0.32 0.29 0.27 0.30 0.33 0.35 0.37 0.36 0.37", "r²SCAN, half a hole": "0.00 0.00 0.02 0.06 0.12 0.22 0.37 0.53 0.69 0.86 0.96 0.95 0.81 0.66 0.65 0.71 0.75 0.83 0.94 1.02 0.99 0.91 0.79 0.61 0.47 0.43 0.42 0.38 0.35 0.35 0.38 0.39 0.34 0.31 0.31 0.34 0.36 0.39 0.38 0.38 0.40", "LAK, whole hole": "0.00 0.00 0.00 0.02 0.08 0.18 0.35 0.56 0.70 0.82 0.88 0.79 0.69 0.63 0.58 0.57 0.61 0.68 0.73 0.74 0.70 0.64 0.56 0.46 0.36 0.31 0.31 0.32 0.30 0.28 0.29 0.32 0.32 0.29 0.27 0.30 0.33 0.34 0.36 0.36 0.36"}, "peaks_in_eV_(and_Mb)": {"r²SCAN, whole hole": "532.9 (0.89), 537.4 (0.78), 543.7 (0.33)", "r²SCAN, half a hole": "533.2 (0.97), 537.6 (1.02), 543.3 (0.39)", "LAK, whole hole": "532.9 (0.88), 537.3 (0.74), 543.7 (0.33)"}, "edge_eV": {"r²SCAN, whole hole": 530.77, "r²SCAN, half a hole": 530.62, "LAK, whole hole": 530.72}, "mean_energy_eV": {"r²SCAN, whole hole": 537.82, "r²SCAN, half a hole": 537.87, "LAK, whole hole": 537.79}}, "absorption_with_the_defect": {"cross-section_in_Mb_at_every_0.5_eV_from_528_eV": {"r²SCAN, whole hole": "0.00 0.00 0.00 0.00 0.00 0.00 0.00 0.02 0.05 0.13 0.27 0.49 0.73 0.95 1.18 1.46 1.36 0.93 0.76 0.77 0.82 0.92 0.95 0.86 0.68 0.58 0.51 0.40 0.29 0.23 0.22 0.24 0.26 0.26 0.25 0.24 0.25 0.26 0.26 0.29 0.32", "r²SCAN, half a hole": "0.00 0.00 0.00 0.00 0.00 0.00 0.01 0.04 0.08 0.15 0.27 0.42 0.60 0.79 0.81 0.82 0.92 0.96 0.92 0.90 0.96 1.14 1.37 1.36 1.13 0.97 0.80 0.58 0.41 0.33 0.32 0.32 0.31 0.31 0.30 0.30 0.28 0.27 0.28 0.30 0.35", "LAK, whole hole": "0.00 0.00 0.00 0.00 0.00 0.00 0.00 0.01 0.05 0.11 0.24 0.47 0.73 0.99 1.32 1.56 1.37 0.91 0.72 0.71 0.73 0.82 0.89 0.83 0.69 0.58 0.51 0.43 0.32 0.25 0.23 0.24 0.25 0.25 0.24 0.24 0.24 0.25 0.26 0.28 0.31"}, "peaks_in_eV_(and_Mb)": {"r²SCAN, whole hole": "535.6 (1.50), 538.9 (0.96)", "r²SCAN, half a hole": "536.4 (0.96), 539.2 (1.41)", "LAK, whole hole": "535.6 (1.57), 539.0 (0.89)"}, "edge_eV": {"r²SCAN, whole hole": 532.96, "r²SCAN, half a hole": 532.91, "LAK, whole hole": 533.02}, "mean_energy_eV": {"r²SCAN, whole hole": 538.42, "r²SCAN, half a hole": 539.02, "LAK, whole hole": 538.38}}, "change_from_the_perfect_film_eV": {"edge": {"r²SCAN, whole hole": 2.19, "r²SCAN, half a hole": 2.29, "LAK, whole hole": 2.31}, "mean energy": {"r²SCAN, whole hole": 0.6, "r²SCAN, half a hole": 1.15, "LAK, whole hole": 0.59}}, "run_times": ["r²SCAN ground state, with core levels and field gradients, in VASP, 2 runs (180 to 181 atoms): 543 to 587 s each on 16 vCPUs (AMD EPYC).", "r²SCAN single point with a core hole, and its absorption at that density, in VASP, 2 runs (180 to 181 atoms): 1,887 to 2,446 s each on 16 vCPUs (AMD EPYC, Intel Xeon).", "r²SCAN single point with half a core hole, and its absorption at that density, in VASP, 2 runs (180 to 181 atoms): 2,207 to 2,465 s each on 16 vCPUs (AMD EPYC, Intel Xeon).", "LAK single point with a core hole, and its absorption at that density, in VASP, 2 runs (180 to 181 atoms): 2,674 to 3,152 s each on 16 vCPUs (AMD EPYC, Intel Xeon).", "LAK ground state, with core levels and field gradients, in VASP, 2 runs (180 to 181 atoms): 774 to 834 s each on 16 vCPUs (AMD EPYC, Intel Xeon)."]}